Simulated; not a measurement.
{"formula": "K2EuCuCl6", "space_group": "I4/mmm", "property": "Mössbauer parameters", "of": {"nucleus": "151Eu"}, "method": {"name": "r²SCAN+rVV10", "program": "dft", "known_error": "In our tests its isomer shifts missed 26 measured ones by 1.3 mm/s on average, of a range of 14."}, "notes": ["The parameters are for atoms at rest. Velocities are for the γ ray of 21.54 keV. They are calculated without the U, on the structure and in the magnetic order that r²SCAN+U+rVV10 gave. The coupling is eQVzz, for the ground level's tabulated quadrupole moment Q of +903 mb (Stone, IAEA, INDC(NDS)-0833, 2021).", "The isomer shift is against EuF₃, from the density at the nucleus by a straight line that is fitted to the measured shifts of 26 sites. It spreads the shifts of Eu(II) about half as widely again as they are measured. For Eu(III) it has held only in oxides and a fluoride. Beside Cl and Br, r²SCAN left that ion partly divalent, and its shift 4 mm/s too low. We haven't compared this nucleus's calculated couplings with measured ones.", "Spin–orbit coupling is left out, which can move the gradients at and beside Eu. In our tests it moved some heavy elements' by next to nothing, and Bi's in Bi₂Se₃ by over half.", "The gradients are those of the magnetic state, whose order, uneven filling of the orbitals or slight distortion can give a site a gradient or an asymmetry that the structure's symmetry forbids.", "In a metal, Eu that is really trivalent or of intermediate valence can come out too nearly divalent, with a shift that is several mm/s too low.", "The remaining notes are on the crystal's structure and ground state.", "r²SCAN can make the volume of a compound of divalent Eu 5% too small.", "r²SCAN+U+rVV10 can choose the wrong magnetic order, or give one to a crystal that really has none.", "With a U, an order of the d orbitals can distort a crystal far more than it really does."], "caution": "The crystal's structure or ground state is in some doubt; see the notes after the results.", "structure": {"cell": {"a": 7.159, "c": 10.644}, "sites": [["K", "4d", 0, 0.5, 0.25], ["Eu", "2a", 0, 0, 0], ["Cu", "2b", 0, 0, 0.5], ["Cl", "4e", 0, 0, 0.2539], ["Cl", "8h", 0.2654, 0.2654, 0]], "relaxed_in": "r²SCAN+U+rVV10 (U = 3 eV on Cu)", "starting_structure": "a calculated one from the Materials Project"}, "values": {"sites": {"Eu": {"isomer_shift_mm_per_s": -5.5, "quadrupole_coupling_mm_per_s": null}}}, "ground_state": {"method": "r²SCAN+U+rVV10", "program": "dft", "energy_above_hull_meV_per_atom": 69, "magnetic_order": "ferrimagnetic", "kind_of_order_is_decided_in_this_method": false}, "notes_on_the_results": {"notes": ["At Eu the calculation gives a quadrupole coupling eQVzz of −5.70 mm/s, from Vzz = −4.53 along c (towards a neighbouring Cl) and η = 0, with Vzz in 10²¹ V/m².", "No quadrupole coupling is given as a value, since the f shell isn't half full, and this calculation can't be relied on for which of its orbitals are filled.", "No hyperfine field is given, since in our tests at Eu and Gd its contact part was 3 to 8 times the whole measured field.", "The remaining notes are on the crystal's structure and ground state.", "The crystal's relaxation began in space group Fm-3m with 10 atoms in the primitive cell, and didn't keep that symmetry.", "The magnetic order is undecided, since the lowest states are too close to rank with confidence.", "The electrons with a U may settle in several states, and this is the lowest that a search found in this cell.", "r²SCAN puts europium's filled 4f states too high, which often closes a gap, and then makes its magnetic order unreliable. In that functional the crystal's electrons nearly fill whole bands, so the real one may well be a semiconductor."]}, "run_times": {"this_property": ["r²SCAN+rVV10 single point (10 atoms, 75 k-points, spin-polarised): 57 s on 4 vCPUs (Intel Xeon).", "r²SCAN+rVV10 single point (10 atoms, 7×7×7 k-mesh, spin-polarised): 46 s on 16 vCPUs (Intel Xeon).", "r²SCAN+rVV10 single point with electric field gradients, 2 runs (10 atoms, spin-polarised): 74 s (9×9×9 k-mesh) and 2.0 min (1,568 k-points) on 16 vCPUs (Intel Xeon).", "Together these used 67 vCPU-minutes."]}}